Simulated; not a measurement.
{"formula": "Pd5In", "space_group": "Cmmm", "property": "electric field gradients and quadrupole couplings", "method": {"name": "r²SCAN", "program": "our DFT code", "known_error": "In our tests on 74 crystals, 83 quadrupole couplings of various elements lay typically 10% from the measured ones, and within 25% four times in five, though small ones can be far off."}, "notes": ["The gradients are for atoms at rest. Vzz is the tensor's principal value of largest size. A coupling is the size of eQVzz/h, for the isotope's tabulated quadrupole moment Q (Stone, IAEA, INDC(NDS)-0833, 2021). A site's number counts its element's sites in the structure's order.", "Spin–orbit coupling is left out, which can move the gradients at and beside In. In our tests it moved some heavy elements' by next to nothing, and Bi's in Bi₂Se₃ by over half."], "caution": "Some of these results are doubtful; see the notes after them.", "values": {"sites": {"Pd1": {"Vzz_1e21_V_per_m2": -4.85, "asymmetry": 0.77, "isotope": "105Pd", "quadrupole_coupling_size_MHz": 77.4, "highest_NQR_line_MHz": 21.3}, "Pd2": {"Vzz_1e21_V_per_m2": 1.77, "asymmetry": 0.18, "isotope": "105Pd", "quadrupole_coupling_size_MHz": 28.3, "highest_NQR_line_MHz": 8.44}, "Pd3": {"Vzz_1e21_V_per_m2": -2.48, "asymmetry": 0.3, "isotope": "105Pd", "quadrupole_coupling_size_MHz": 39.6, "highest_NQR_line_MHz": 11.7}, "In": {"Vzz_1e21_V_per_m2": -1.72, "asymmetry": 0.9, "Vzz_axis": "along b", "isotope": "115In", "quadrupole_coupling_size_MHz": 32.1, "highest_NQR_line_MHz": 4.98}}}, "structure": {"cell": {"a": 3.951, "b": 11.768, "c": 4.022}, "sites": [["Pd", "2a", 0, 0, 0], ["Pd", "4i", 0, 0.332, 0], ["Pd", "4j", 0, 0.1676, 0.5], ["In", "2c", 0.5, 0, 0.5]], "relaxed_in": "r²SCAN", "starting_structure": "a calculated one from the Alexandria database"}, "ground_state": {"method": "r²SCAN", "program": "our DFT code", "energy_above_hull_meV_per_atom": 3, "magnetic_order": "none"}, "notes_on_the_results": {"notes": ["By Löwdin's projections, In's p orbital along the axis of Vzz holds 0.72 electrons, and the two across it 0.67 each on average. These counts move charge from anions to cations, so they compare only between sites with like neighbours, and to about 0.03 electron. In our tests an imbalance of under 0.2 electron followed the gradient poorly.", "The gradient at Pd1, Pd2 and Pd3 is what is left of large parts that cancel. In our repeats of gradients over 0.3 × 10²¹ V/m² that passed our other checks, our DFT code's and VASP's sizes differed by over a quarter at 3 of 36 sites of Pd and 12 of 55 of Pt.", "At Pd1, Pd2 and Pd3, a coarser mesh of k-points may change the gradient by up to a quarter, or by 0.04 × 10²¹ V/m² where it is small.", "Where the asymmetry is near 1, Vzz's sign and axis say little."]}, "run_times": {"this_property": ["Our DFT code, r²SCAN single point with electric field gradients (6 atoms, 4,200 k-points): 17 s on 16 vCPUs (AMD EPYC).", "Our DFT code, r²SCAN single point with electric field gradients (6 atoms, 2,112 k-points): 32 s on 4 vCPUs (AMD EPYC).", "Our DFT code, r²SCAN single point (6 atoms, 900 k-points): 26 s on 4 vCPUs (AMD EPYC).", "Together these used 8.4 vCPU-minutes."]}}